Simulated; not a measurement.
{"formula": "Se", "space_group": "P2_12_12_1", "property": "band gap", "method": {"name": "HSE06, without phonons or spin–orbit coupling, but for the values that name the coupling", "program": "dft", "known_error": "In our tests on 150 semiconductors to which it gave 1 to 4 eV, HSE06 missed the measured gap by 0.3 eV on average, and was up to about 1 eV too narrow in ionic ones."}, "notes": ["HSE06's band edges were sought on its k-mesh, at points where the ground state's bands lie at or near their edges, and where its own levels pointed to a narrower gap. So a place that symmetry doesn't fix is usually taken from those bands, and is only rough.", "Coordinates of k are in the reciprocal axes of the conventional cell."], "caution": "The crystal's structure or ground state is in some doubt; see the notes after the results.", "structure": {"cell": {"a": 6.366, "b": 7.363, "c": 10.836}, "sites": [["Se", "4a", 0.1006, 0.0642, 0.0545], ["Se", "4a", 0.1298, 0.5674, 0.1161], ["Se", "4a", 0.2627, 0.8475, 0.1818], ["Se", "4a", 0.2433, 0.5159, 0.914]], "relaxed_in": "r²SCAN+rVV10", "starting_structure": "a calculated one from the Alexandria database"}, "values": {"band_gap_eV": 2.26, "gap_type": "indirect", "valence_top_at": "near k = (0, 0, 0.36)", "conduction_bottom_at": "near k = (0.27, 0.07, 0.23)", "least_direct_gap_eV": 2.34, "least_direct_gap_at": "near k = (0.25, 0, 0.25)", "band_gap_with_spin_orbit_eV": 2.22}, "measured": ["Measured on Se (hexagonal tellurium structure): band gap 1.8 eV (298 K).", "Measured on Se (phase not stated): band gap 1.85 eV (298 K, indirect).", "Measured on Se (grey (trigonal), P3121): band gap 1.8 eV.", "Measured on Se (P3221): smallest direct gap 1.95 eV (at an unstated temperature)."], "ground_state": {"method": "r²SCAN+rVV10", "program": "dft", "energy_above_hull_meV_per_atom": 66, "band_gap_eV": 1.62, "magnetic_order": "none"}, "notes_on_the_results": {"notes": ["At their nearest, the two edges' k-points lie 0.29 Å⁻¹ apart.", "The gap with spin–orbit coupling is HSE06's, less the 0.04 eV that the coupling takes from the gap in r²SCAN on this structure.", "The remaining notes are on the crystal's structure and ground state.", "Another structure of this formula, a measured one (COD 9008579) in space group P3_221, lies 66 meV per atom below the crystal."]}, "run_times": {"this_property": ["HSE06 single point with band energies (16 atoms, 24 k-points, bands at 6 k-points): 73 s on 32 vCPUs (Intel Xeon).", "r²SCAN single point, 2 runs (16 atoms): 24 s (24 k-points) and 56 s (90 k-points) on 4 vCPUs (Intel Xeon).", "r²SCAN single point with band energies, 4 runs (16 atoms, 24 k-points): from 25 s (bands at 26 k-points) to 34 s (bands at 46 k-points) on 16 vCPUs (Intel Xeon), summing to 1.9 min.", "r²SCAN+SOC single point with band energies (16 atoms, 24 k-points, with a search for the band edges over many further k-points): 4.4 min on 16 vCPUs (Intel Xeon).", "Together these used 2.4 vCPU-hours.", "Of these, the runs added for a study of the band edges with spin–orbit coupling (methods run: r²SCAN, r²SCAN+SOC) used 1.8 vCPU-hours.", "A calculation may also rest on runs that weren't added for it."]}}